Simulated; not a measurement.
{"title": "On NiCl₂(10-14), one Ni atom takes 2 tfac in exchange for the surface's halide", "sort": "ligand exchange", "process": "A model of a step in thermal atomic layer etching. Materials and reagents are varied systematically, so this pair needn't be a known or workable etch.", "surface": "NiCl₂(10-14). The reacting atom is one of the top Ni atoms, chosen for its low coordination. It starts with 5 Cl as neighbours, of which no Cl is terminal.", "notation": "Each energy is that of its equation's right side less the left, so it's negative where energy is released. What isn't in square brackets is a gas. tfac is trifluoroacetylacetonate.", "series": [{"series": "On chlorides, heavier halides and chlorinated surfaces, a metal atom takes 2 tfac in exchange for the surface's halide", "what_changes": "the surface", "here": "NiCl₂(10-14)"}, {"series": "On the (10-14) face of a dichloride of the CdCl₂ type, a metal atom takes 2 tfac in exchange for the surface's halide", "what_changes": "the compound", "here": "NiCl₂"}, {"series": "On NiCl₂(10-14), one Ni atom takes 2 of an anionic ligand in exchange for the surface's halide", "what_changes": "the ligand", "here": "tfac"}, {"series": "On NiCl₂(10-14), one Ni atom takes one tfac after another", "what_changes": "their number", "here": 2}, {"series": "On chlorides, heavier halides and chlorinated surfaces, a metal atom takes as many tfac as its valence", "what_changes": "the surface", "here": "NiCl₂(10-14)"}], "method": {"slab": "The slab was cut from the crystal, at r²SCAN+rVV10's lattice, as a stoichiometric and nonpolar one whose ending the learned potential PET-MAD chose. Both its sides were relaxed in r²SCAN+rVV10 before its lowest atoms were held. Its ions start in high spin, all parallel. The searches for lower electronic states keep that order, and no Hubbard U is used. For this record DFT relaxed all but the 18 held atoms of the slab's 72 (Ni₂₄Cl₄₈), in a periodic cell of 12.48 by 12.48 Å at 112° (1.44 nm²) that is 27.5 Å high.", "dft": "Plane-wave PAW DFT in our DFT code, with a cutoff of 570 eV (around which the plane waves fade out), the Γ point alone, Gaussian smearing of 0.02 eV and a dipole correction. Each gas is one molecule in a box, at the same cutoff. Structures were converged on r²SCAN+rVV10's own forces, to 0.03 eV/Å unless a doubt says otherwise, by our optimiser, in which a learned potential only chooses the next point. Each energy is then a single point with a search for lower electronic states, magnetic ones included. The values in HSE06-D3(BJ), rev-vdW-DF2, RPBE and ωB97M-V are such single points on r²SCAN+rVV10's structures, and not those methods' own minima or saddles. RPBE has no dispersion term, so can put a state that dispersion binds, as it does a large adsorbed molecule, far too high.", "search": "Each changed surface was searched with the potential PET-MAD-S 1.6, learned from r²SCAN without spin, with D3(BJ) added, in 144 to 480 relaxations from random starts, short hot dynamics, ligands placed anew and hops of anions. That potential was shown Mg in place of Ni, and Zn for the reacting atom. The lowest forms were then annealed and ranked again by a second learned potential, for further starts. Only forms in which every ligand is whole and bonded to the reacting atom, and no other metal atom has moved by over 1.6 Å, were counted. Those counts include a deeper search, from new starts and with more moves of anions, for the surface with 2 tfac on its Ni atom and 2 Cl fewer and the surface without its Ni atom and 2 Cl. The vacancy was also searched without the limit on moves, which gained 0.1 eV at most. Molecules' shapes and spins were searched with the learned potential OrbMol-v2. DFT relaxed the lowest one or few of each, and its own lowest is given. A lower form may exist.", "crystal": "The bulk crystal is NiCl₂ in the space group R-3m, relaxed in r²SCAN+rVV10, with a 7×7×7 mesh of k-points. It starts as a ferromagnet, and its largest moment in μB ends at 1.7 in HSE06-D3(BJ), 1.5 in RPBE, 1.4 in rev-vdW-DF2, 1.6 in r²SCAN+rVV10 and 1.7 in ωB97M-V."}, "known_errors": ["This sort missed our check against the temperatures at which chlorosilanes and TiCl₄ begin to etch fluoride powders, which tests only an order. Over 17 cases, the energy of an atom's whole removal from one flat face in r²SCAN+rVV10 put 28 of 38 like pairs (74%) in the measured order, where the mark was 75% and chance gives 50%. Those cases rest on seven slabs, and no other ligand or sort of surface was tested.", "A search with twice the effort and another seed led DFT to a form of one of the changed surfaces over 0.1 eV lower in 11 of 46 repeated cases (by up to 1.33 eV). Those repeats were made without any deeper search. On halides, slabs with 1.5 to 2.1 times the atoms changed 12 cases' energies by 0.076 eV on average (2.1% of their mean size), and by at most 0.22. VASP, on the same structures and where it found the same total moments, changed 26 cases' energies by 0.035 eV on average (1.3% of their mean size), and by at most 0.18. A finer k-mesh changed 24 cases' energies by 0.007 eV on average (0.2% of their mean size), and by at most 0.08.", "With two or more ligands on the atom, one search alone can miss a far lower form. ", "Molecules and crystals passed our check of the changes between like cases, against measured or tabulated enthalpies, which include the vibrations that these energies lack. r²SCAN+rVV10's mean errors, with their shares of the enthalpies' mean size, were 0.17 eV (5%) for 19 sublimations of halides, 0.10 eV (9%) for 13 gaseous dimers and adducts, 0.31 eV (33%) for 9 gas reactions that each exchange two to four F for Cl (half of it from InF₃ alone) and 0.33 eV (35%) for 4 reactions that form gaseous acetylacetonates. In the first two groups its values mostly lie above the enthalpies. On r²SCAN+rVV10's structures the four shares were 4, 8, 50 and 52% in HSE06-D3(BJ); 11, 10, 39 and 46% in rev-vdW-DF2; 43, 42, 41 and 53% in RPBE; 4, 5, 35 and 24% in ωB97M-V.", "Energies are electronic ones, extrapolated to no smearing, with no zero-point, thermal or entropy terms and no spin–orbit coupling. They hold for this slab and coverage, and the slab's size wasn't varied for this case.", "These are differences between minima. No barrier was calculated, nor any decomposition of the ligands, and each gas is the one written molecule, though some would condense or form larger ones."], "values": [{"quantity": "energy to take up the last ligand from its acid", "definition": "[the surface with 1 tfac on its Ni atom and 1 Cl fewer] + Htfac → [the surface with 2 tfac on its Ni atom and 2 Cl fewer] + HCl", "eV": {"r²SCAN+rVV10": 0.16, "HSE06-D3(BJ)": 0.37, "rev-vdW-DF2": 0.33, "RPBE": 1.01, "ωB97M-V": 0.1}, "agreement": "The 4 methods with dispersion agree on the sign, and span 0.27 eV, or 169% of r²SCAN+rVV10's value. RPBE, without dispersion, has the same sign as r²SCAN+rVV10."}, {"quantity": "energy for the atom to leave with its ligands", "definition": "[the surface with 2 tfac on its Ni atom and 2 Cl fewer] → [the surface without its Ni atom and 2 Cl] + Ni(tfac)₂", "eV": {"r²SCAN+rVV10": 2.3, "HSE06-D3(BJ)": 2.25, "rev-vdW-DF2": 1.15, "RPBE": -0.85, "ωB97M-V": 2.7}, "agreement": "The 4 methods with dispersion agree on the sign, and span 1.55 eV, or 67% of r²SCAN+rVV10's value. RPBE, without dispersion, has the opposite sign to r²SCAN+rVV10."}, {"quantity": "energy for the atom to leave as its plain halide", "definition": "[the starting surface] → [the surface without its Ni atom and 2 Cl] + NiCl₂", "eV": {"r²SCAN+rVV10": 3.42, "HSE06-D3(BJ)": 3.31, "rev-vdW-DF2": 2.75, "RPBE": 1.39, "ωB97M-V": 3.47}, "agreement": "The 4 methods with dispersion agree on the sign, and span 0.72 eV, or 21% of r²SCAN+rVV10's value. RPBE, without dispersion, has the same sign as r²SCAN+rVV10."}, {"quantity": "energy of the whole removal from this site", "definition": "[the starting surface] + 2 Htfac → [the surface without its Ni atom and 2 Cl] + Ni(tfac)₂ + 2 HCl", "eV": {"r²SCAN+rVV10": 2.65, "HSE06-D3(BJ)": 2.94, "rev-vdW-DF2": 1.82, "RPBE": 1.05, "ωB97M-V": 2.9}, "agreement": "The 4 methods with dispersion agree on the sign, and span 1.12 eV, or 42% of r²SCAN+rVV10's value. RPBE, without dispersion, has the same sign as r²SCAN+rVV10."}, {"quantity": "energy of the whole removal from the bulk crystal", "definition": "[one Ni atom's share of the bulk crystal] + 2 Htfac → Ni(tfac)₂ + 2 HCl", "eV": {"r²SCAN+rVV10": 1.84, "HSE06-D3(BJ)": 2.2, "rev-vdW-DF2": 1.11, "RPBE": 0.55, "ωB97M-V": 2.06}, "agreement": "The 4 methods with dispersion agree on the sign, and span 1.09 eV, or 59% of r²SCAN+rVV10's value. RPBE, without dispersion, has the same sign as r²SCAN+rVV10."}], "notes": ["For Ni(tfac)₂, a form whose total moment is 2 μB larger lies only 0.23 eV higher in r²SCAN+rVV10. The other methods didn't calculate it.", "HSE06-D3(BJ)'s values are less sure, since the program warned of the surface with 1 tfac on its Ni atom and 1 Cl fewer and the surface with 2 tfac on its Ni atom and 2 Cl fewer (dispersion reference change).", "D3's coefficients for Ni switch near these structures, by a step of about 0.05 eV for each such atom, so HSE06-D3(BJ)'s values, and any that build on them, are less sure."], "states": {"about": "All of these are r²SCAN+rVV10's, unless a key names another method. An atom's number is its place in the cell, and a bonded neighbour is any atom within about 1.3 times the sum of the covalent radii. Atoms' moments are Hirshfeld's. A slab's gap and edges are those of the whole thin slab at its k-points, surface states and underside included, so they aren't the material's own. Where a molecule has no bound empty level, its LUMO is a state of its box. The dipole is the whole cell's, and is positive where its positive end is on top. Numbers differ from state to state. Positions are those of the reacting atom, its ligands and their bonded neighbours, or of the atoms around a vacancy, with the vacuum along +z.", "each": [{"state": "the starting surface", "formula": "Ni₂₄Cl₄₈", "bonded_neighbours_Å": {"Ni23": "Cl61 2.30, Cl66 2.30, Cl48 2.32, Cl58 2.41, Cl57 2.41"}, "bonds_that_tie_it_to_the_surface_Å": {"Ni23": [2.3, 2.3, 2.32, 2.41, 2.41]}, "bader_charges_e": {"Ni23": 1.11}, "moments_muB": {"cell": 48.0, "Ni23": 1.62, "sizes on the other Ni": "1.59 to 1.62"}, "gap_eV": {"r²SCAN+rVV10": 1.77, "HSE06-D3(BJ)": 3.66}, "band_edges_from_the_vacuum_eV": {"r²SCAN+rVV10": {"highest_filled": -6.74, "lowest_empty": -4.97}, "HSE06-D3(BJ)": {"highest_filled": -7.54, "lowest_empty": -3.88}}, "dipole_e_Å": 0.0, "positions_Å": "Ni23 9.66 1.98 13.49; Cl48 9.74 2.10 11.17; Cl57 9.17 4.34 13.56; Cl58 12.03 2.41 13.56; Cl61 10.26 -0.20 13.86; Cl66 7.41 1.73 13.87"}, {"state": "the surface with 1 tfac on its Ni atom and 1 Cl fewer", "formula": "Ni₂₄C₅H₄O₂Cl₄₇F₃", "other_starts_relaxed_by_dft_lie_higher_by_eV": [0.0, 0.0, 0.0, 0.0], "bonded_neighbours_Å": {"Ni23": "O72 1.96, O81 2.11, Cl65 2.38, Cl58 2.42, Cl57 2.44, Cl48 2.45"}, "bonds_that_tie_it_to_the_surface_Å": {"Ni23": [2.38, 2.42, 2.44, 2.45]}, "ligands'_bonds_to_metal_atoms_Å": ["tfac: O72–Ni23 1.96, O81–Ni23 2.11, O81–Ni24 2.08"], "rise_from_its_starting_place_Å": 0.31, "bader_charges_e": {"Ni23": 1.21, "O72": -1.17, "O81": -1.22, "sum over the ligands": -0.65}, "moments_muB": {"cell": 48.0, "Ni23": 1.62, "sizes on the other Ni": "1.59 to 1.64"}, "gap_eV": {"r²SCAN+rVV10": 1.61, "HSE06-D3(BJ)": 3.36}, "dipole_e_Å": 0.04}, {"state": "the surface with 2 tfac on its Ni atom and 2 Cl fewer", "formula": "Ni₂₄C₁₀H₈O₄Cl₄₆F₆", "other_starts_relaxed_by_dft_lie_higher_by_eV": [0.0, 0.0, 0.22], "bonded_neighbours_Å": {"Ni23": "O85 1.96, O94 2.10, O80 2.21, Cl57 2.39, Cl58 2.40, Cl48 2.43"}, "bonds_that_tie_it_to_the_surface_Å": {"Ni23": [2.39, 2.4, 2.43]}, "ligands'_bonds_to_metal_atoms_Å": ["tfac: O71–Ni22 1.96, O80–Ni22 2.06, O80–Ni23 2.21", "tfac: O85–Ni23 1.96, O94–Ni23 2.10, O94–Ni24 2.13"], "rise_from_its_starting_place_Å": 0.44, "bader_charges_e": {"Ni23": 1.25, "O71": -1.17, "O80": -1.22, "O85": -1.17, "O94": -1.22, "sum over the ligands": -1.33}, "moments_muB": {"cell": 48.0, "Ni23": 1.64, "sizes on the other Ni": "1.59 to 1.63"}, "gap_eV": {"r²SCAN+rVV10": 1.43, "HSE06-D3(BJ)": 3.08}, "band_edges_from_the_vacuum_eV": {"r²SCAN+rVV10": {"highest_filled": -6.64, "lowest_empty": -5.21}, "HSE06-D3(BJ)": {"highest_filled": -7.29, "lowest_empty": -4.22}}, "dipole_e_Å": 0.07, "positions_Å": "Ni22 7.06 4.20 13.89; Ni23 9.95 2.35 13.92; Ni24 12.61 0.27 13.57; Cl48 9.79 2.14 11.51; Cl57 9.39 4.65 13.60; Cl58 12.32 2.60 13.60; O71 7.12 4.62 15.81; C72 6.93 3.74 16.67; C73 6.58 4.31 18.06; F74 7.29 5.40 18.34; F75 5.28 4.66 18.07; F76 6.77 3.42 19.04; C77 6.96 2.36 16.51; C78 7.37 1.71 15.35; C79 7.36 0.22 15.34; O80 7.77 2.31 14.27; H81 6.68 1.74 17.36; H82 7.91 -0.18 14.49; H83 7.72 -0.20 16.28; H84 6.31 -0.09 15.24; O85 10.17 2.76 15.82; C86 10.25 1.90 16.73; C87 10.25 2.49 18.16; F88 11.50 2.58 18.62; F89 9.70 3.70 18.19; F90 9.56 1.70 19.01; C91 10.37 0.51 16.62; C92 10.48 -0.19 15.42; C93 10.42 -1.68 15.47; O94 10.59 0.38 14.25; H95 10.32 -0.07 17.53; H96 11.20 -2.09 16.12; H97 10.51 -2.11 14.48; H98 9.46 -1.98 15.90"}, {"state": "Htfac", "formula": "C₅H₅O₂F₃", "bonded_neighbours_Å": {"H1": "O11 1.02"}, "bader_charges_e": {"H1": 0.65, "O11": -1.19}}, {"state": "HCl", "formula": "HCl", "bonded_neighbours_Å": {"H1": "Cl2 1.28"}, "bader_charges_e": {"H1": 0.29, "Cl2": -0.29}}, {"state": "the surface without its Ni atom and 2 Cl", "formula": "Ni₂₃Cl₄₆", "other_starts_relaxed_by_dft_lie_higher_by_eV": [0.0, 1.11], "bonded_neighbours_Å": {"Cl47": "Ni19 2.32, Ni16 2.32", "Cl57": "Ni23 2.20, Ni19 2.41", "Cl56": "Ni22 2.20, Ni16 2.41", "Ni23": "Cl57 2.20, Cl59 2.24, Cl60 2.29, Cl58 2.30", "Ni22": "Cl56 2.20, Cl63 2.24, Cl54 2.29, Cl45 2.29", "Cl59": "Ni23 2.24, Ni17 2.34", "Ni21": "Cl52 2.36, Cl53 2.37, Cl55 2.38, Cl58 2.40, Cl33 2.40, Cl60 2.44", "Ni17": "Cl61 2.29, Cl33 2.32, Cl59 2.34, Cl48 2.39, Cl60 2.41"}, "moments_muB": {"cell": 46.0, "sizes on the other Ni": "1.59 to 1.64"}, "gap_eV": {"r²SCAN+rVV10": 1.41, "HSE06-D3(BJ)": 3.27}, "dipole_e_Å": 0.2, "positions_Å": "Ni17 15.47 -1.84 13.50; Ni21 15.00 0.59 11.11; Ni22 6.77 4.25 13.47; Ni23 12.85 0.17 13.47; Cl47 9.73 2.09 11.12; Cl56 8.97 4.28 13.61; Cl57 12.05 2.21 13.61; Cl59 13.18 -2.00 13.97"}, {"state": "Ni(tfac)₂", "formula": "NiC₁₀H₈O₄F₆", "other_starts_relaxed_by_dft_lie_higher_by_eV": [0.23], "bonded_neighbours_Å": {"Ni1": "O2 1.82, O16 1.82, O11 1.83, O25 1.83"}, "bader_charges_e": {"Ni1": 1.14, "O2": -1.13, "O11": -1.14, "O16": -1.13, "O25": -1.14}, "homo_lumo_gap_eV": {"r²SCAN+rVV10": 2.23, "HSE06-D3(BJ)": 4.09}, "positions_Å": "Ni1 11.02 10.00 10.00; O2 11.62 8.79 11.23; C3 12.84 8.64 11.55; C4 13.02 7.55 12.61; F5 12.34 7.86 13.72; F6 12.56 6.37 12.16; F7 14.31 7.39 12.95; C8 13.93 9.32 11.06; C9 13.78 10.31 10.08; C10 14.97 11.03 9.53; O11 12.66 10.66 9.59; H12 14.92 9.08 11.43; H13 15.87 10.82 10.10; H14 14.78 12.10 9.52; H15 15.12 10.72 8.50; O16 10.41 11.21 8.77; C17 9.19 11.37 8.47; C18 9.01 12.46 7.41; F19 9.51 13.63 7.84; F20 9.65 12.13 6.28; F21 7.72 12.66 7.11; C22 8.09 10.70 8.97; C23 8.25 9.69 9.94; C24 7.06 8.95 10.45; O25 9.37 9.33 10.42; H26 7.11 10.96 8.62; H27 6.13 9.45 10.20; H28 7.14 8.82 11.53; H29 7.05 7.95 10.01"}, {"state": "NiCl₂", "formula": "NiCl₂", "bonded_neighbours_Å": {"Ni1": "Cl3 2.04, Cl2 2.04"}, "bader_charges_e": {"Ni1": 0.99, "Cl3": -0.49}, "moments_muB": {"molecule": 2.0, "Ni1": 1.55, "Cl2": 0.22, "Cl3": 0.22}}]}, "run_times": ["r²SCAN+rVV10 relaxation in our DFT code, with the learned potential PET-MAD choosing the steps, 16 runs (69 to 98 atoms): 149 to 602 s each on 16 vCPUs (AMD EPYC, Intel Xeon).", "r²SCAN+rVV10 single point in our DFT code, with a search for lower electronic states, 16 runs (69 to 98 atoms): 85 to 340 s each on 16 vCPUs (AMD EPYC, Intel Xeon, Intel Xeon 6975P-C).", "search for low forms with the learned potential PET-MAD and D3(BJ), 5 runs (69 to 98 atoms): 716 to 2,585 s each on 16 vCPUs (AMD EPYC, Intel Xeon).", "search for low forms with the learned potential PET-MAD and D3(BJ), 3 runs (69 to 72 atoms): 618 to 865 s each on 32 vCPUs (AMD EPYC, Intel Xeon).", "rev-vdW-DF2 single point in our DFT code, with a search for lower electronic states, 5 runs (69 to 98 atoms): 80 to 125 s each on 16 vCPUs (AMD EPYC, Intel Xeon).", "RPBE single point in our DFT code, with a search for lower electronic states, 5 runs (69 to 98 atoms): 42 to 91 s each on 16 vCPUs (AMD EPYC).", "HSE06-D3(BJ) single point in our DFT code, with a search for lower electronic states, 4 runs (69 to 85 atoms): 21 to 25 s each on one H200.", "ωB97M-V single point in our DFT code, with a search for lower electronic states, 4 runs (69 to 85 atoms): 49 to 66 s each on one H200.", "anneals by molecular dynamics, and relaxations with a learned potential, and not DFT, 4 runs (69 to 98 atoms): 95 to 126 s each on one shared H100.", "HSE06-D3(BJ) single point in our DFT code, with a search for lower electronic states (98 atoms): 23 s on one H100.", "ωB97M-V single point in our DFT code, with a search for lower electronic states (98 atoms): 64 s on one H100.", "search for a molecule's low forms with the learned potential OrbMol-v2, 4 runs (2 to 29 atoms): 9 to 330 s each on 8 vCPUs (AMD EPYC).", "r²SCAN+rVV10 relaxation of a molecule in our DFT code, with the learned potential OrbMol-v2 choosing the steps, 5 runs (2 to 29 atoms): 13 to 394 s each on 16 vCPUs (AMD EPYC, Intel Xeon).", "r²SCAN+rVV10 single point of a molecule in our DFT code, with a search for lower electronic states, 3 runs (15 to 29 atoms): 43 to 184 s each on 16 vCPUs (AMD EPYC).", "rev-vdW-DF2 single point of a molecule in our DFT code, with a search for lower electronic states, 2 runs (15 to 29 atoms): 20 to 120 s each on 16 vCPUs (AMD EPYC, Intel Xeon).", "RPBE single point of a molecule in our DFT code, with a search for lower electronic states, 2 runs (15 to 29 atoms): 10 to 129 s each on 16 vCPUs (AMD EPYC, Intel Xeon).", "HSE06-D3(BJ) single point of a molecule in our DFT code, with a search for lower electronic states, 2 runs (3 to 15 atoms): 13 to 19 s each on one H200.", "ωB97M-V single point of a molecule in our DFT code, with a search for lower electronic states, 2 runs (3 to 15 atoms): 22 s each on one H200.", "r²SCAN+rVV10 single point of a molecule in our DFT code, with a search for lower electronic states, 2 runs (2 to 3 atoms): 37 to 88 s each on 8 vCPUs (AMD EPYC).", "rev-vdW-DF2 single point of a molecule in our DFT code, with a search for lower electronic states, 2 runs (2 to 3 atoms): 21 to 54 s each on 8 vCPUs (AMD EPYC).", "RPBE single point of a molecule in our DFT code, with a search for lower electronic states, 2 runs (2 to 3 atoms): 9 to 25 s each on 8 vCPUs (AMD EPYC).", "HSE06-D3(BJ) single point of a molecule in our DFT code, with a search for lower electronic states (2 atoms): 17 s on 8 vCPUs (AMD EPYC).", "ωB97M-V single point of a molecule in our DFT code, with a search for lower electronic states (2 atoms): 60 s on 8 vCPUs (AMD EPYC).", "HSE06-D3(BJ) single point of a molecule in our DFT code, with a search for lower electronic states (29 atoms): 43 s on one H100.", "ωB97M-V single point of a molecule in our DFT code, with a search for lower electronic states (29 atoms): 149 s on one H100.", "r²SCAN+rVV10 single point of the bulk crystal in our DFT code, with a search for lower electronic states (3 atoms): 4 s on 16 vCPUs (AMD EPYC).", "rev-vdW-DF2 single point of the bulk crystal in our DFT code, with a search for lower electronic states (3 atoms): 5 s on 16 vCPUs (AMD EPYC).", "RPBE single point of the bulk crystal in our DFT code, with a search for lower electronic states (3 atoms): 4 s on 16 vCPUs (AMD EPYC).", "HSE06-D3(BJ) single point of the bulk crystal in our DFT code, with a search for lower electronic states (3 atoms): 46 s on 16 vCPUs (AMD EPYC).", "ωB97M-V single point of the bulk crystal in our DFT code, with a search for lower electronic states (3 atoms): 14 s on one H200."]}